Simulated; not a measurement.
{"formula": "La3SbO3", "space_group": "C2/m", "property": "relaxed structure and formation energy", "method": {"name": "r²SCAN", "program": "dft", "known_error": "On oxides and halides in our tests, it missed measured formation enthalpies by 0.07 eV per atom and volumes by 1% on average. Its competing phases and elements may have used any of our builds. Put on one zero, their energies agreed within 0.13 meV per atom in nine of ten, but about one magnetic run in fifty ended in another state."}, "notes": ["A learned potential took the relaxation's first steps, and DFT finished it. No distortion of lower symmetry was looked for, except any that an order of spins or orbitals brings, so the crystal may be unstable against one.", "The values with spin–orbit coupling rest on a further run, with no atom moved. All the others leave it out.", "The hull is built from a list of measured and predicted phases of these elements, in the same method. Most of those were relaxed by a learned potential and then loosely by DFT, which in a few left the potential's cell as it was.", "A label such as La1 counts that element's sites, in the structure's order.", "The formation energy is relative to double hcp La, rhombohedral Sb and O₂ molecules.", "Our list of phases has no other structure of this formula, so none was compared."], "values": {"formation_energy_eV_per_atom": -3.088, "energy_above_hull_meV_per_atom": 0, "cohesive_energy_eV_per_atom": 6.35, "band_gap_eV": 1.0, "gap_is_direct": false, "least_direct_gap_eV": 1.11, "density_g_per_cm3": 6.26, "volume_Å3_per_atom": 22.22, "magnetic_order": "none", "formation_energy_with_spin_orbit_eV_per_atom": -3.09, "band_gap_with_spin_orbit_eV": 0.97, "least_direct_gap_with_spin_orbit_eV": 1.11, "dimensions_of_bonding": 3, "is_polar": false, "nearest_neighbours_Å": {"La–O": 2.33, "La–Sb": 3.35}, "neighbours": {"La1": "4 O (1 at 2.39, 2 at 2.40 and 1 at 2.71 Å) and 4 Sb (2 at 3.58 and 2 at 3.60 Å)", "La2": "4 O (1 at 2.34, 2 at 2.41 and 1 at 2.59 Å) and 2 Sb at 3.35 Å [LaO₄, with angles of 84, 99, 118 and 174°]", "La3": "4 O (1 at 2.33, 2 at 2.40 and 1 at 2.46 Å) and 2 Sb at 3.42 Å [LaO₄, with angles of 82, 104, 119 and 167°]", "Sb": "8 La at 3.35 to 3.60 Å", "O1": "4 La (1 at 2.34, 2 at 2.40 and 1 at 2.71 Å)", "O2": "4 La (1 at 2.33, 1 at 2.39 and 2 at 2.40 Å)", "O3": "4 La (2 at 2.41, 1 at 2.46 and 1 at 2.59 Å)"}, "shortest_distances_of_other_pairs_Å": {"La–La": 3.72}, "lowest_mixture_of_other_formulas": [{"formula": "La2O3", "space_group": "P-3m1", "share_of_atoms": 0.429, "formation_energy_eV_per_atom": -3.683, "structure_is_from": "the Materials Project"}, {"formula": "La7Sb4O4", "space_group": "P4bm", "share_of_atoms": 0.429, "formation_energy_eV_per_atom": -2.505, "structure_is_by_analogy": true}, {"formula": "La2SbO2", "space_group": "Cmce", "share_of_atoms": 0.143, "formation_energy_eV_per_atom": -2.971, "structure_is_from": "our own calculations"}], "energy_above_that_mixture_meV_per_atom": -12}, "measured": ["Measured at an unlisted temperature: a = 13.856 Å, b = 4.105 Å, c = 12.343 Å and β = 118.55° (Wang et al., Journal of the American Chemical Society, 2010; COD 4102587). The relaxed volume is 0.9% larger. In the measured cell, the relaxed fractional coordinates put every atom within 0.02 Å of its measured place.", "Measured: volume 22.02 Å³/atom (293 K, diffraction)."], "structure": {"cell": {"a": 13.893, "b": 4.123, "c": 12.379, "beta": 118.66}, "sites": [["La", "4i", 0.1192, 0, 0.4442], ["La", "4i", 0.1279, 0, 0.8989], ["La", "4i", 0.3462, 0, 0.7933], ["Sb", "4i", 0.377, 0, 0.317], ["O", "4i", 0.064, 0, 0.2024], ["O", "4i", 0.3104, 0, 0.589], ["O", "4i", 0.3392, 0, 0.9883]], "relaxed_in": "r²SCAN", "before_relaxation": {"source": "a measured one from the Crystallography Open Database", "space_group": "C2/m", "cell": {"a": 13.856, "b": 4.105, "c": 12.343, "beta": 118.55}, "sites": [["La", "4i", 0.1189, 0, 0.4449], ["La", "4i", 0.1274, 0, 0.8985], ["La", "4i", 0.3459, 0, 0.7939], ["Sb", "4i", 0.378, 0, 0.3178], ["O", "4i", 0.0633, 0, 0.2017], ["O", "4i", 0.3109, 0, 0.589], ["O", "4i", 0.3386, 0, 0.9877]]}}, "notes_on_the_results": {"notes": ["Through its 4 O, La1 shares edges with 4 La, and corners with 4 La (La–O–La 104 to 118°). Through their 4 O, La2 and La3 each share edges with 2 La, and corners with 8 La (La–O–La 99 to 119°). That count leaves out Sb.", "The relaxed crystal is itself among the listed phases, one from the Materials Project, and the Materials Project or the COD lists a sample in its space group.", "No moments survive from a start with parallel spins.", "The band gap is indirect, from Γ to a point near k = (1, 0.18, 0). The least direct gap lies at the zone-boundary point k = (1, 0, 0). Here k is in the reciprocal axes of the conventional cell.", "At its size, the gap in r²SCAN is typically 20 to 40% too narrow, by our tests, and can be under half the real one."]}, "run_times": {"relaxation_and_ground_state": ["r²SCAN single point, 2 runs (14 atoms, 36 k-points): 13 s and 21 s (spin-polarised) on 4 vCPUs (AMD EPYC).", "r²SCAN single point, 2 runs (14 atoms): 7 s (135 k-points) and 10 s (160 k-points) on 16 vCPUs (AMD EPYC).", "r²SCAN relaxation (14 atoms, 80 k-points, 6 steps): 13 s on 16 vCPUs (AMD EPYC).", "r²SCAN single point with band energies (14 atoms, 80 k-points, bands at 126 k-points): 15 s on 16 vCPUs (AMD EPYC).", "r²SCAN single point with band energies, 2 runs (14 atoms, 80 k-points): 21 s (bands at 15 k-points) and 24 s (bands at 19 k-points) on 4 vCPUs (AMD EPYC).", "r²SCAN+SOC single point with band energies (14 atoms, 36 k-points, bands at 12 k-points): 15 s on 16 vCPUs (AMD EPYC).", "Together these used 21 vCPU-minutes."]}}